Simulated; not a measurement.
{"formula": "LaCoSn3", "space_group": "I4mm", "property": "electric field gradients and quadrupole couplings", "method": {"name": "r²SCAN", "program": "dft", "known_error": "In our tests on 74 crystals, 83 quadrupole couplings of various elements lay typically 10% from the measured ones, and within 25% four times in five, though small ones can be far off."}, "notes": ["The gradients are for atoms at rest. Vzz is the tensor's principal value of largest size. A coupling is the size of eQVzz/h, for the isotope's tabulated quadrupole moment Q (Stone, IAEA, INDC(NDS)-0833, 2021). A site's number counts its element's sites in the structure's order.", "Spin–orbit coupling is left out, which can move the gradients at and beside Sn. In our tests it moved some heavy elements' by next to nothing, and Bi's in Bi₂Se₃ by over half.", "The remaining notes are on the crystal's structure and ground state.", "r²SCAN puts the magnetic metals Cr, Fe and Co too low in energy beside many of their compounds, so one that has been made can seem unstable, most of all where that element is among its competing phases. r²SCAN puts grey tin, the reference for Sn, about 0.1 eV per atom too far below white tin, the metal (against the real difference in Mehl et al., arXiv:2010.07168). So a metal's formation energy can be about 0.1 eV too high for each Sn atom, as our fit to measured intermetallics also finds, with a wide scatter. That changes its energy above the hull only where elemental Sn is a competing phase."], "caution": "Some of these results are doubtful; see the notes after them.", "values": {"sites": {"La": {"Vzz_1e21_V_per_m2": -0.43, "asymmetry": 0.0, "isotope": "139La", "quadrupole_coupling_size_MHz": 2.16, "highest_NQR_line_MHz": 0.463}, "Co": {"Vzz_1e21_V_per_m2": -2.97, "asymmetry": 0.0, "Vzz_axis": "along c (towards a neighbouring Sn)", "isotope": "59Co", "quadrupole_coupling_size_MHz": 30.2, "highest_NQR_line_MHz": 6.46}, "Sn1": {"Vzz_1e21_V_per_m2": -9.03, "asymmetry": 0.0}, "Sn2": {"Vzz_1e21_V_per_m2": 24.0, "asymmetry": 0.64}}}, "structure": {"cell": {"a": 4.705, "c": 10.726}, "sites": [["La", "2a", 0, 0, 0], ["Co", "2a", 0, 0, 0.3207], ["Sn", "2a", 0, 0, 0.5476], ["Sn", "4b", 0, 0.5, 0.2394]], "relaxed_in": "r²SCAN", "starting_structure": "a calculated one from the Alexandria database"}, "ground_state": {"method": "r²SCAN", "program": "dft", "energy_above_hull_meV_per_atom": 16, "magnetic_order": "none"}, "notes_on_the_results": {"notes": ["By Löwdin's projections, Co's d orbitals hold 8.10 electrons, and dxy + dx²−y² − (dxz + dyz)/2 − dz² is −0.09, with z along the axis of Vzz. These counts move charge from anions to cations, so they compare only between sites with like neighbours, and to about 0.03 electron. A positive imbalance makes Vzz more positive, but uneven p orbitals, which aren't counted, often outweigh it.", "At La, Sn1 and Sn2, a coarser mesh of k-points may change the gradient by up to a quarter, or by 0.04 × 10²¹ V/m² where it is small."]}, "run_times": {"this_property": ["r²SCAN single point with electric field gradients (5 atoms, 3,888 k-points): 24 s on 16 vCPUs (AMD EPYC).", "r²SCAN single point with electric field gradients (5 atoms, 1,600 k-points): 30 s on 4 vCPUs (AMD EPYC).", "r²SCAN single point (5 atoms, 864 k-points): 28 s on 4 vCPUs (AMD EPYC).", "Together these used 10 vCPU-minutes."]}}